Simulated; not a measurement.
{"formula": "Rb2CoSe2", "space_group": "Ibam", "property": "phonon spectrum", "method": {"name": "harmonic phonons by finite displacements in r²SCAN+rVV10", "program": "The DFT code for the forces and phonopy 4.13 for the interpolation, with our own scripts for the force constants and sums", "known_error": "In our tests of r²SCAN on magnetic insulators, mostly with a U, the highest optical frequency at Γ, without any longitudinal shift, was typically 1% from the measured one and at worst 35% (17 crystals), and the entropy, which lacks the spins' part, up to 22% too low (4)."}, "notes": ["The force constants are from frozen waves at 5 distinct wavevectors, on a superlattice that is at least 12 Å across.", "The LO–TO splitting is from Born charges and ε∞ found by perturbation theory with PBEsol+U, on the crystal as relaxed in PBEsol+U, with a U of 3.32 eV on Co, so the longitudinal modes and the highest frequency are less sure than the rest.", "The optical frequencies at Γ are without the shift of the longitudinal modes.", "The sums over the modes are given whether or not the crystal survives to each temperature, and leave out anharmonicity, thermal expansion and the spins' part.", "An instability between the calculated wavevectors could be missed, as could a weak one to a uniform strain.", "The Debye temperature is that of a Debye spectrum with the same mean frequency, and can lie far from the usual one, which rests on the sound waves.", "The dispersion's lines are in the reciprocal axes of the conventional cell, and run from Γ up to the wave that doubles the primitive cell. A point with * is interpolated, which is least sure for the lowest branches, and can make a real mode imaginary. At ζ = 0 the longitudinal modes have their shift for that direction.", "Wavevectors q are in the reciprocal axes of the conventional cell. After ≡ comes the shortest equivalent one.", "The remaining notes are on the crystal's structure and ground state.", "Without a U, the gap in r²SCAN+rVV10 of a compound with moments on an open d shell can be several times too narrow.", "r²SCAN+rVV10 can choose the wrong magnetic order, or give one to a crystal that really has none."], "values": {"has_imaginary_modes": false, "highest_frequency_cm-1": 240, "optical_frequencies_at_gamma_cm-1": [58, 62, 62, 65, 68, 70, 77, 80, 83, 84, 85, 90, 93, 101, 102, 104, 108, 108, 118, 160, 179, 185, 187, 210, 213, 219, 235], "highest_longitudinal_frequency_at_gamma_cm-1": 240, "frequencies_at_zone_boundary_cm-1": {"q = (0, 0, 1) ≡ (0, 1, 0)": [14, 18, 25, 53, 56, 57, 71, 71, 72, 76, 85, 88, 89, 90, 91, 99, 100, 100, 102, 103, 106, 116, 161, 181, 185, 186, 210, 216, 231, 235], "q = (1/2, 1/2, 0)": [30, 37, 44, 53, 57, 59, 60, 64, 73, 73, 78, 79, 94, 94, 94, 97, 100, 101, 103, 103, 109, 119, 160, 181, 185, 187, 210, 217, 224, 239], "q = (0, 1/2, 1/2)": [43, 43, 52, 52, 60, 60, 62, 62, 71, 71, 84, 84, 88, 88, 90, 90, 99, 99, 99, 99, 116, 116, 171, 171, 190, 190, 215, 215, 233, 233], "q = (1/2, 0, 1/2)": [46, 46, 55, 55, 61, 61, 64, 64, 72, 72, 75, 75, 82, 82, 93, 93, 99, 99, 105, 105, 117, 117, 172, 172, 190, 190, 218, 218, 229, 229]}, "dispersion_cm-1": {"(ζ, 0, 0)": {"ζ = 0": [0, 0, 0, 58, 62, 63, 65, 68, 70, 77, 80, 83, 84, 85, 90, 101, 102, 102, 104, 108, 118, 120, 160, 179, 185, 187, 210, 219, 224, 235], "ζ = 1/2*": [30, 31, 47, 53, 58, 59, 60, 63, 68, 76, 79, 81, 88, 94, 97, 98, 100, 103, 103, 103, 109, 118, 160, 181, 185, 187, 210, 219, 221, 239], "ζ = 1": [14, 18, 25, 53, 56, 57, 71, 71, 72, 76, 85, 88, 89, 90, 91, 99, 100, 100, 102, 103, 106, 116, 161, 181, 185, 186, 210, 216, 231, 235]}, "(0, ζ, 0)": {"ζ = 0": [0, 0, 0, 58, 62, 62, 65, 68, 72, 77, 80, 83, 84, 85, 90, 93, 101, 102, 104, 108, 118, 122, 160, 179, 185, 187, 210, 213, 231, 235], "ζ = 1/2*": [9, 14, 39, 40, 60, 61, 61, 73, 76, 78, 79, 83, 87, 87, 90, 99, 100, 101, 102, 107, 116, 117, 160, 180, 185, 187, 210, 214, 231, 235], "ζ = 1": [14, 18, 25, 53, 56, 57, 71, 71, 72, 76, 85, 88, 89, 90, 91, 99, 100, 100, 102, 103, 106, 116, 161, 181, 185, 186, 210, 216, 231, 235]}, "(0, 0, ζ)": {"ζ = 0": [0, 0, 0, 58, 62, 62, 65, 68, 70, 77, 80, 83, 85, 90, 92, 93, 101, 102, 104, 108, 108, 118, 160, 179, 185, 187, 213, 219, 235, 240], "ζ = 1/2*": [34, 40, 52, 56, 60, 61, 63, 70, 72, 74, 80, 81, 83, 85, 92, 96, 98, 98, 99, 100, 115, 116, 171, 171, 189, 190, 214, 217, 229, 236], "ζ = 1": [14, 18, 25, 53, 56, 57, 71, 71, 72, 76, 85, 88, 89, 90, 91, 99, 100, 100, 102, 103, 106, 116, 161, 181, 185, 186, 210, 216, 231, 235]}}, "density_of_states": {"bin_width_cm-1": 20, "percent_of_modes": [1, 5, 13, 19, 20, 16, 0, 0, 6, 7, 7, 7]}, "mean_frequency_cm-1": 111, "mean_frequency_by_element_cm-1": {"Rb": 75, "Co": 165, "Se": 120}, "debye_temperature_of_the_mean_frequency_K": 213, "widest_gap_cm-1": 38, "branch_groups": [{"branches": 22, "range_cm-1": [0, 122], "kinetic_energy_percent": {"Rb": 54, "Se": 36, "Co": 10}}, {"branches": 4, "range_cm-1": [160, 190], "kinetic_energy_percent": {"Se": 67, "Co": 31}}, {"branches": 4, "range_cm-1": [210, 240], "kinetic_energy_percent": {"Co": 64, "Se": 36}}], "zero_point_energy_meV_per_atom": 20.6, "vibrational_free_energy_meV_per_atom": {"50 K": 19, "100 K": 12, "200 K": -17, "298 K": -58, "600 K": -227, "1000 K": -512}, "vibrational_entropy_J_per_K_mol_atoms": {"50 K": 8.4, "100 K": 19.9, "200 K": 35.0, "298 K": 44.6, "600 K": 61.7, "1000 K": 74.4}, "isochoric_heat_capacity_J_per_K_mol_atoms": {"50 K": 12.9, "100 K": 19.8, "200 K": 23.4, "298 K": 24.2, "600 K": 24.8, "1000 K": 24.9}, "isochoric_specific_heat_at_298_K_J_per_g_K": 0.312, "mean_on_site_force_constant_N_per_m": {"Rb": 31, "Co": 109, "Se": 83}, "rms_displacement_along_one_axis_at_298_K_Å": {"Rb": 0.156, "Co": 0.129, "Se": 0.14}, "rms_displacement_along_one_axis_at_0_K_Å": {"Rb": 0.055, "Co": 0.049, "Se": 0.049}, "rms_displacement_by_axis_at_298_K_Å": {"Rb": {"a": 0.156, "b": 0.161, "c": 0.152}, "Co": {"a": 0.129, "b": 0.136, "c": 0.123}, "Se": {"a": 0.148, "b": 0.145, "c": 0.127}}}, "structure": {"cell": {"a": 7.102, "b": 13.575, "c": 6.419}, "sites": [["Rb", "8j", 0.166, 0.3538, 0], ["Co", "4a", 0, 0, 0.25], ["Se", "8j", 0.1782, 0.099, 0]], "relaxed_in": "r²SCAN+rVV10", "starting_structure": "a calculated one from the Materials Project"}, "ground_state": {"method": "r²SCAN+rVV10", "program": "dft", "energy_above_hull_meV_per_atom": 0, "magnetic_order": "antiferromagnetic"}, "notes_on_the_results": {"notes": ["The zone's boundary is listed only where a wave doubles the cell. The softest mode there has 43% of its kinetic energy on Se, 40% on Rb and 16% on Co, and moves the atoms mostly along c.", "The forces are those of its calculated antiferromagnetic order at 0 K."]}, "run_times": {"this_property": ["r²SCAN+rVV10 single point, 42 runs (spin-polarised): from 21 s (10 atoms, 128 k-points) to 1.7 min (20 atoms, 64 k-points) on 16 vCPUs (AMD EPYC), summing to 48 min.", "PBEsol+U single point, 5 runs (10 atoms, spin-polarised): from 8 s (16 k-points, light settings) to 32 s (128 k-points) on 4 vCPUs (AMD EPYC), summing to 80 s.", "PBEsol+U search for the lowest filling of the orbitals, 2 runs (10 atoms, 12 k-points, spin-polarised, light settings): 10 to 28 s each on 4 vCPUs (AMD EPYC).", "PBEsol+U relaxation (10 atoms, 32 k-points, spin-polarised, 4 steps): 23 s on 4 vCPUs (AMD EPYC).", "PBEsol+U single point with band energies, 2 runs (10 atoms, 128 k-points, spin-polarised): 22 s (bands at 60 k-points) and 27 s (bands at 52 k-points) on 16 vCPUs (AMD EPYC).", "PBEsol+U single point with band energies (10 atoms, 128 k-points, bands at 15 k-points, spin-polarised): 33 s on 4 vCPUs (AMD EPYC).", "PBEsol+U DFPT permittivity and Born charges with their ground state (10 atoms, 48 k-points, further k-points of its own for the field's response, spin-polarised): 58 s on 16 vCPUs (AMD EPYC).", "phonopy, phonon spectrum and thermal properties from given force constants (10 atoms): 3 s on 4 vCPUs (AMD EPYC).", "phonopy, phonon density of states from given force constants (10 atoms): 3 s on 4 vCPUs (AMD EPYC).", "phonopy, phonon dispersion from given force constants (10 atoms): 1 s on 4 vCPUs (AMD EPYC).", "Together these used 13 vCPU-hours."]}}